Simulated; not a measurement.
{"material": "amorphous Hf₇₁Al₁₉Zr₁₀ oxynitride with 22% N", "family": "amorphous high-κ oxides", "design": {"base": "Hf", "second": "Al", "second_percent": 19, "third": "Zr", "third_percent": 10, "fourth": null, "fourth_percent": 0, "nitrogen": 22}, "nominal_atomic_percent": {"Al": 7.0, "Hf": 26.14, "N": 13.9, "O": 49.28, "Zr": 3.68}, "method": "One cell of this glass, which learned potentials quenched from the melt and DFT then relaxed. One cell's values scatter about the glass's. Springs kept the hot anions from pairing. So fast a quench leaves more disorder than a real glass has, and the composition may really crystallise or unmix. VASP then calculated the cells in r²SCAN+rVV10 at one k-point, without spin. A cell counts as relaxed if no force is over 0.15 eV/Å. A learned potential proposes how the ions follow a strain or a field, and directions in which it slides are pinned. That can leave one cell's modulus a fifth too high. The moduli are Voigt's averages, an upper bound. Neighbours are counted within 1.32 times the cation's usual distance to its three nearest anions, and their means are over the cations. The mean bond length averages each kind of bond's median. The formation energy is from the elements' crystals and molecules, whose runs had their own cutoff and k-meshes, with no correction. The electrons' responses are plain r²SCAN's. The spectrum is of independent electrons on a finer mesh, with the empty bands raised by HSE06's shift. Tauc's line is fitted where α is 30,000 to 200,000 per cm, and no gap is given where it ends well below the cells' lowest transitions. The index is at 633 nm, from ε∞ in a finite field, with that spectrum's dispersion.", "check_against_measurements": {"summary": "Against measurements on dense films and bulk glasses of oxides and oxynitrides, this method's mean error, and its root-mean-square error in a change, were: density 1% low and 5% (45 cases); Young's modulus 18% low and 21% (29 cases); index 1% high and 3% (34 cases); dielectric constant κ 3% low and 37% (76 cases); Tauc gap 13% low and 23% (31 cases, and 1 with no value). Over amorphous materials of all sorts, they were 1% high and 2% for 50 bond lengths, and 1% high and 13% for 53 coordination numbers. No formation energy or thermal conductivity was compared.", "properties": {"density": {"bar": "met", "least_change_taken_as_resolved": "12%"}, "Young's modulus": {"bar": "missed, with an error in a change of 21% (23% among films), against a bar of 11% and 64% for predicting no change", "least_change_taken_as_resolved": "26%"}, "refractive index": {"bar": "missed, with an error in a change of 4.1% among films, against a bar of 3.5% and 19% for predicting no change", "least_change_taken_as_resolved": "7%"}, "dielectric constant κ": {"bar": "missed, with an error in a change of 37% (45% among films), against a bar of 15% and 90% for predicting no change", "least_change_taken_as_resolved": "57%"}, "Tauc gap": {"bar": "missed, with an error in a change of 23%, against a bar of 9% and 39% for predicting no change", "least_change_taken_as_resolved": "26%"}, "mean bond length": {"bar": "missed, with an error in a change of 2.7% among films, against a bar of 2% and 22% for predicting no change", "least_change_taken_as_resolved": "4%"}, "mean coordination number": {"bar": "missed, with an error in a change of 13% (15% among films), against a bar of 10% and 69% for predicting no change", "least_change_taken_as_resolved": "17%"}}}, "atoms_in_the_cell": {"Al": 6, "Hf": 26, "N": 14, "O": 48, "Zr": 4}, "density_g_per_cm3": 8.636, "youngs_modulus_gpa": 149.076, "mean_coordination": 6.083, "mean_bond_length_angstrom": 2.105, "formation_energy_ev_per_atom": -3.137, "bulk_modulus_gpa": 137.879, "shear_modulus_gpa": 56.477, "failures": [], "structure_from_the_learned_potential": {"cubic_cell_side_angstrom": 10.599, "positions_angstrom": {"Al": [[5.762, 2.357, 4.814], [5.649, 0.464, 7.292], [6.595, 10.142, 4.756], [0.844, 0.386, 8.155], [6.392, 3.511, 1.596], [4.417, 8.272, 6.615]], "Hf": [[3.487, 9.212, 9.412], [9.37, 2.699, 7.176], [0.623, 5.394, 9.93], [6.412, 6.305, 9.938], [0.51, 0.844, 3.862], [1.302, 7.651, 2.304], [2.605, 2.536, 9.226], [9.909, 2.573, 10.475], [6.597, 4.976, 6.918], [8.316, 4.629, 4.352], [4.754, 8.224, 1.652], [6.863, 0.128, 10.31], [9.124, 10.211, 5.996], [3.608, 5.449, 7.579], [9.542, 8.98, 9.032], [6.433, 3.065, 9.377], [0.926, 3.508, 2.234], [4.112, 1.544, 1.322], [3.43, 9.671, 4.071], [6.388, 7.28, 4.515], [8.53, 5.537, 1.497], [8.137, 1.418, 2.319], [8.48, 8.722, 2.554], [4.282, 4.721, 3.882], [1.097, 8.207, 6.292], [2.903, 2.377, 5.759]], "N": [[9.727, 4.424, 5.995], [7.876, 3.544, 2.643], [8.135, 1.874, 10.119], [10.241, 1.822, 1.914], [6.992, 4.592, 0.231], [5.347, 4.956, 8.502], [5.203, 9.061, 5.005], [4.636, 6.633, 0.37], [7.486, 3.229, 7.571], [6.235, 4.134, 4.982], [3.172, 0.669, 10.194], [9.685, 0.235, 7.841], [6.168, 1.702, 1.205], [10.067, 4.485, 0.72]], "O": [[0.36, 9.757, 5.259], [2.527, 5.068, 9.225], [7.829, 6.259, 5.773], [3.61, 7.472, 8.121], [10.391, 3.762, 8.683], [7.116, 0.042, 6.396], [7.896, 8.855, 4.65], [7.747, 7.158, 0.591], [2.403, 0.617, 4.82], [9.668, 1.545, 5.439], [5.209, 9.345, 10.542], [9.608, 8.229, 6.938], [1.756, 3.506, 0.313], [10.179, 6.901, 9.14], [7.986, 10.189, 1.305], [2.904, 8.446, 5.701], [4.253, 10.353, 2.351], [9.203, 10.531, 3.472], [6.737, 1.123, 3.971], [2.498, 4.852, 2.788], [1.203, 9.756, 2.722], [10.442, 9.651, 0.023], [4.73, 3.95, 1.994], [4.636, 9.7, 7.689], [10.246, 4.772, 3.359], [7.656, 9.256, 9.209], [4.159, 2.652, 4.083], [7.722, 6.158, 8.303], [4.28, 3.136, 10.278], [5.144, 6.595, 6.181], [3.205, 7.987, 2.967], [3.415, 3.343, 7.53], [7.93, 6.341, 3.314], [0.799, 1.362, 9.705], [9.93, 7.457, 1.993], [1.523, 9.342, 8.135], [5.131, 6.39, 3.257], [0.94, 7.061, 4.329], [6.466, 8.494, 2.661], [4.883, 1.524, 6.131], [1.254, 2.919, 4.416], [2.454, 8.813, 0.528], [5.81, 1.18, 8.856], [2.977, 4.743, 5.532], [1.783, 1.593, 7.357], [2.183, 1.656, 2.163], [0.983, 6.214, 6.829], [1.684, 6.281, 0.819]], "Zr": [[9.415, 6.179, 7.244], [0.923, 5.089, 4.96], [3.469, 5.03, 0.654], [1.392, 0.062, 0.8]]}}, "structure_relaxed_by_dft": {"cubic_cell_side_angstrom": 10.564, "positions_angstrom": {"Al": [[5.73, 2.329, 4.755], [5.623, 0.429, 7.204], [6.564, 10.044, 4.563], [0.836, 0.4, 8.082], [6.385, 3.531, 1.61], [4.375, 8.247, 6.62]], "Hf": [[3.507, 9.1, 9.448], [9.343, 2.635, 7.15], [0.635, 5.357, 9.875], [6.42, 6.339, 9.94], [0.481, 0.863, 3.864], [1.328, 7.665, 2.213], [2.609, 2.524, 9.176], [9.889, 2.556, 10.431], [6.58, 4.915, 6.947], [8.286, 4.608, 4.363], [4.779, 8.173, 1.746], [6.861, 0.038, 10.205], [9.047, 10.166, 5.93], [3.598, 5.423, 7.534], [9.617, 8.955, 8.988], [6.382, 3.025, 9.413], [0.942, 3.514, 2.214], [4.122, 1.509, 1.314], [3.375, 9.64, 4.095], [6.383, 7.258, 4.576], [8.551, 5.515, 1.548], [8.125, 1.395, 2.243], [8.443, 8.633, 2.517], [4.281, 4.753, 3.865], [1.034, 8.153, 6.196], [2.903, 2.396, 5.716]], "N": [[9.702, 4.397, 5.973], [7.884, 3.547, 2.629], [8.116, 1.824, 10.143], [10.249, 1.769, 1.881], [6.996, 4.62, 0.248], [5.329, 4.958, 8.525], [5.164, 9.015, 5.039], [4.576, 6.69, 0.326], [7.476, 3.2, 7.594], [6.201, 4.118, 4.961], [3.164, 0.631, 10.166], [9.624, 0.311, 7.783], [6.153, 1.749, 1.134], [10.073, 4.459, 0.727]], "O": [[0.347, 9.758, 5.232], [2.516, 4.99, 9.154], [7.795, 6.213, 5.8], [3.557, 7.43, 8.105], [10.353, 3.752, 8.641], [7.062, 0.056, 6.258], [7.914, 8.761, 4.675], [7.613, 7.213, 0.781], [2.374, 0.652, 4.793], [9.605, 1.56, 5.365], [5.225, 9.306, 0.003], [9.569, 8.201, 6.902], [1.763, 3.5, 0.291], [10.135, 6.881, 9.138], [7.911, 10.125, 1.289], [2.863, 8.498, 5.746], [4.238, 10.295, 2.371], [9.135, 10.478, 3.449], [6.675, 1.11, 3.864], [2.477, 4.872, 2.795], [1.228, 9.744, 2.74], [10.382, 9.612, 0.092], [4.741, 4.016, 1.984], [4.638, 9.637, 7.726], [10.18, 4.791, 3.326], [7.693, 9.138, 9.144], [4.14, 2.683, 4.022], [7.694, 6.131, 8.314], [4.274, 3.106, 10.236], [5.085, 6.555, 6.163], [3.186, 7.925, 3.005], [3.488, 3.31, 7.492], [7.914, 6.354, 3.344], [0.809, 1.354, 9.651], [9.919, 7.368, 1.965], [1.394, 9.285, 8.156], [5.178, 6.425, 3.205], [0.926, 7.076, 4.327], [6.428, 8.654, 2.824], [4.829, 1.487, 6.057], [1.235, 2.939, 4.378], [2.406, 8.78, 0.583], [5.849, 1.147, 8.773], [2.962, 4.721, 5.514], [1.777, 1.617, 7.311], [2.209, 1.695, 2.135], [0.97, 6.174, 6.812], [1.716, 6.257, 0.771]], "Zr": [[9.379, 6.141, 7.243], [0.91, 5.077, 4.925], [3.486, 5.026, 0.603], [1.384, 0.104, 0.814]]}}, "run_times": ["melt and quench on the learned potential PET-MAD-S 1.6 (with VASP's single points, to correct its pressure), 6 runs (95 to 103 atoms): 6,579 to 9,034 s each on 4 vCPUs (AMD EPYC).", "r²SCAN+rVV10 relaxation in VASP, 6 runs (95 to 103 atoms): 317 to 3,274 s each on 16 vCPUs (AMD EPYC).", "r²SCAN response to a field in VASP, 4 runs (95 to 103 atoms): 909 to 2,006 s each on 16 vCPUs (AMD EPYC, Intel Xeon).", "r²SCAN+rVV10 force constants in VASP, 4 runs (95 to 103 atoms): 506 to 704 s each on 16 vCPUs (AMD EPYC, Intel Xeon).", "r²SCAN+rVV10 elastic constants in VASP, 6 runs (95 to 103 atoms): 811 to 3,468 s each on 16 vCPUs (AMD EPYC, Intel Xeon).", "HSE06 levels in VASP, 4 runs (95 to 103 atoms): 202 to 324 s each on 16 vCPUs (AMD EPYC, Intel Xeon).", "r²SCAN optical spectrum in VASP, 4 runs (95 to 103 atoms): 682 to 920 s each on 16 vCPUs (AMD EPYC)."]}